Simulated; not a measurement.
{"formula": "Ir(SH)S", "space_group": "P2_1/m", "property": "spin–orbit splittings at the band edges", "method": {"name": "r²SCAN with spin–orbit coupling", "program": "dft", "known_error": "In our tests on 11 semiconductors with no atom heavier than tellurium, r²SCAN's split-off energies were typically 5% under the measured ones (in Carrier and Wei, arXiv:cond-mat/0403409), while its gaps are usually too narrow, and its spin splittings have had only one test against measurement (Sakano et al., arXiv:1205.3005)."}, "notes": ["The bands, and so the gap, were made self-consistent with spin–orbit coupling, with no atom moved.", "The crystal has an inversion, which with time reversal keeps every level twofold, so no band's spins are split.", "Coordinates of k are in the reciprocal axes of the conventional cell.", "The remaining notes are on the crystal's structure and ground state.", "The gap in r²SCAN+rVV10 is typically 20 to 30% too narrow, by our tests."], "values": {"r²SCAN_gap_without_the_coupling_eV": 1.47, "r²SCAN_gap_with_the_coupling_eV": 1.49, "valence_top_at": "near k = (0.32, 0, 0.36)", "conduction_bottom_at": "near k = (0.11, 0, −0.47)", "valence_spin_splitting_meV": 0, "valence_spin_splitting_coefficient_α_eV_Å": 0, "conduction_spin_splitting_meV": 0, "conduction_spin_splitting_coefficient_α_eV_Å": 0}, "structure": {"cell": {"a": 6.165, "b": 3.605, "c": 6.251, "beta": 109.28}, "sites": [["Ir", "2e", 0.0017, 0.25, 0.2454], ["H", "2e", 0.4258, 0.25, 0.7323], ["S", "2e", 0.1858, 0.25, 0.6469], ["S", "2e", 0.7965, 0.25, 0.8536]], "relaxed_in": "r²SCAN+rVV10", "starting_structure": "a calculated one from the Alexandria database"}, "ground_state": {"method": "r²SCAN+rVV10", "program": "dft", "energy_above_hull_meV_per_atom": 52, "magnetic_order": "none"}, "notes_on_the_results": {"notes": ["Without the coupling, neither edge is a threefold level that lies clear of the other bands, so no split-off energy is given."]}, "run_times": {"this_property": ["r²SCAN single point, 2 runs (8 atoms): 9 s (80 k-points) and 13 s (288 k-points) on 4 vCPUs (Intel Xeon).", "r²SCAN single point with band energies, 3 runs (8 atoms, 80 k-points): from 10 s (bands at 55 k-points) to 16 s (bands at 139 k-points) on 4 vCPUs (Intel Xeon), summing to 37 s.", "r²SCAN+SOC single point with band energies (8 atoms, 80 k-points, with a search for the band edges over many further k-points): 8 s on 16 vCPUs (Intel Xeon).", "Together these used 6.1 vCPU-minutes."]}}